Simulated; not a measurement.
{"formula": "Ca2Pd3P3", "space_group": "Immm", "property": "electric field gradients and quadrupole couplings", "method": {"name": "r²SCAN", "program": "dft", "known_error": "In our tests on 74 crystals, 83 quadrupole couplings of various elements lay typically 10% from the measured ones, and within 25% four times in five, though small ones can be far off."}, "notes": ["The gradients are for atoms at rest. Vzz is the tensor's principal value of largest size. A coupling is the size of eQVzz/h, for the isotope's tabulated quadrupole moment Q (Stone, IAEA, INDC(NDS)-0833, 2021). A site's number counts its element's sites in the structure's order."], "caution": "Some of these results are doubtful; see the notes after them.", "structure": {"cell": {"a": 4.071, "b": 4.113, "c": 34.006}, "sites": [["Ca", "4i", 0, 0, 0.1775], ["Ca", "4j", 0.5, 0, 0.4279], ["Pd", "2a", 0, 0, 0], ["Pd", "2c", 0.5, 0.5, 0], ["Pd", "4j", 0.5, 0, 0.1108], ["Pd", "4j", 0.5, 0, 0.2488], ["P", "4i", 0, 0, 0.2901], ["P", "4i", 0, 0, 0.3548], ["P", "4j", 0.5, 0, 0.0416]], "relaxed_in": "r²SCAN", "starting_structure": "a calculated one, made by putting other elements into a structure from the Materials Project or the Crystallography Open Database and relaxing it with the learned potential PET-OMat"}, "values": {"sites": {"Ca1": {"Vzz_1e21_V_per_m2": 1.1, "asymmetry": 0.28, "Vzz_axis": "along b", "isotope": "43Ca", "quadrupole_coupling_size_MHz": 1.09, "highest_NQR_line_MHz": 0.231}, "Ca2": {"Vzz_1e21_V_per_m2": -0.02}, "Pd1": {"Vzz_1e21_V_per_m2": null}, "Pd2": {"Vzz_1e21_V_per_m2": null}, "Pd3": {"Vzz_1e21_V_per_m2": null}, "Pd4": {"Vzz_1e21_V_per_m2": null}, "P1": {"Vzz_1e21_V_per_m2": 4.14, "asymmetry": 0.31}, "P2": {"Vzz_1e21_V_per_m2": 5.99, "asymmetry": 0.23}, "P3": {"Vzz_1e21_V_per_m2": 1.49, "asymmetry": 0.46}}}, "ground_state": {"method": "r²SCAN", "program": "dft", "energy_above_hull_meV_per_atom": 0, "magnetic_order": "none"}, "notes_on_the_results": {"notes": ["In 10²¹ V/m², Vzz comes out as +6.18 (asymmetry 0.23) at Pd1, +6.09 (asymmetry 0.28) at Pd2, +16.0 (asymmetry 0.19) at Pd3 and +1.44 (asymmetry 0.87) at Pd4. That isn't given as a value, since it's what is left of large parts that cancel, on which our codes have disagreed.", "At Ca2, a coarser mesh of k-points changes the gradient by 51%.", "At P1, P2 and P3, a coarser mesh of k-points may change the gradient by up to a quarter, or by 0.04 × 10²¹ V/m² where it is small.", "At Ca2 the asymmetry comes out as 0.09, with Vzz along c, and 43Ca's coupling and highest NQR line as 0.022 and 0.005 MHz. Only Vzz is given as a value, and it shows only that the gradient is near zero, since in a metal so small a one may be mostly the k-mesh's noise.", "Where the asymmetry is near 1, Vzz's sign and axis say little."]}, "run_times": {"this_property": ["r²SCAN single point with electric field gradients, 2 runs (16 atoms): 12 s (288 k-points) and 23 s (648 k-points) on 16 vCPUs (AMD EPYC)."]}}